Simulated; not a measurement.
{"formula": "VNi15Cu4", "space_group": "P4/mmm", "property": "Bader charges", "method": {"name": "r²SCAN, with Bader's analysis of the density", "program": "our DFT code", "known_error": "In our tests on over 100 crystals, our DFT code's and VASP's mean charges of an element differed by 0.01 e in the median, and by about 0.3 e at most, in perchlorates, where our DFT code's match a calculation with all the electrons."}, "notes": ["Sites are numbered by element in the order of the structure's list, and are given only where an element's atoms differ by 0.05 e or more.", "A Bader charge is not an oxidation state: in a salt it's usually smaller, and in an alloy it also counts how the atoms share the space.", "Our own script averages the atoms' charges, and gives any maximum of the density on a bond between two like atoms of a non-metal or metalloid to those atoms.", "Electrons between the atoms, as in an electride, count as an atom's unless the density has a maximum there.", "The remaining notes are on the crystal's structure and ground state.", "r²SCAN can give a metal moments that are too large, or that the real one lacks, and can choose the wrong order."], "caution": "The crystal's structure or ground state is in some doubt; see the notes after the results.", "structure": {"cell": {"a": 3.506, "c": 17.447}, "sites": [["V", "1a", 0, 0, 0], ["Ni", "1c", 0.5, 0.5, 0], ["Ni", "2e", 0, 0.5, 0.5], ["Ni", "2h", 0.5, 0.5, 0.2003], ["Ni", "2h", 0.5, 0.5, 0.4003], ["Ni", "4i", 0, 0.5, 0.0991], ["Ni", "4i", 0, 0.5, 0.3003], ["Cu", "2g", 0, 0, 0.2009], ["Cu", "2g", 0, 0, 0.4001]], "relaxed_in": "r²SCAN", "starting_structure": "a calculated one from the Alexandria database"}, "values": {"mean_charges_e": {"V": 1.17, "Ni": -0.09, "Cu": 0.04}, "charges_of_unlike_sites_e": {"Ni1": -0.35, "Ni2": -0.02, "Ni3": -0.01, "Ni4": -0.02, "Ni5": -0.21, "Ni6": -0.01}, "mean_basin_volumes_Å3": {"V": 8.9, "Ni": 10.9, "Cu": 10.5}}, "ground_state": {"method": "r²SCAN", "program": "our DFT code", "energy_above_hull_meV_per_atom": 40, "magnetic_order": "ferromagnetic", "kind_of_order_is_decided_in_this_method": false}, "notes_on_the_results": {"notes": ["The remaining notes are on the crystal's structure and ground state.", "The magnetic order is undecided, since the lowest states are too close to rank with confidence."]}, "run_times": {"this_property": ["Our DFT code, r²SCAN single point with Bader charges (20 atoms, 1,024 k-points, spin-polarised): 5.8 min on 16 vCPUs (Intel Xeon)."]}}